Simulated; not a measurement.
{"material": "amorphous Hf₃₃La₃₀Al₂₉Si₈ oxide", "family": "amorphous high-κ oxides", "design": {"base": "Hf", "second": "Al", "second_percent": 29, "third": "Si", "third_percent": 8, "fourth": "La", "fourth_percent": 30, "nitrogen": 0}, "nominal_atomic_percent": {"Al": 10.72, "Hf": 12.2, "La": 11.09, "O": 63.03, "Si": 2.96}, "method": "One cell of this glass, which learned potentials quenched from the melt and DFT then relaxed. One cell's values scatter about the glass's. Springs kept the hot anions from pairing. So fast a quench leaves more disorder than a real glass has, and the composition may really crystallise or unmix. VASP then calculated the cells in r²SCAN+rVV10 at one k-point, without spin. A learned potential proposes how the ions follow a strain or a field, and directions in which it slides are pinned. That can leave one cell's modulus a fifth too high. The moduli are Voigt's averages, an upper bound. Neighbours are counted within 1.32 times the cation's usual distance to its three nearest anions, and their means are over the cations. The mean bond length averages each kind of bond's median. The formation energy is from the elements' crystals and molecules, with no correction. The electrons' responses are plain r²SCAN's. The spectrum is of independent electrons on a finer mesh, with the empty bands raised by HSE06's shift. Tauc's line is fitted where α is 30,000 to 200,000 per cm, and no gap is given where it ends well below the cells' lowest transitions. The index is at 633 nm, from ε∞ in a finite field, with that spectrum's dispersion.", "check_against_measurements": {"summary": "Against measurements on dense films and bulk glasses of oxides and oxynitrides, this method's mean error, and its root-mean-square error in a change, were: density 1% low and 5% (45 cases); Young's modulus 18% low and 21% (29 cases); index 1% high and 3% (34 cases); dielectric constant κ 3% low and 37% (76 cases); Tauc gap 13% low and 23% (31 cases, and 1 with no value). Over amorphous materials of all sorts, they were 1% high and 2% for 50 bond lengths, and 1% high and 13% for 53 coordination numbers. No formation energy or thermal conductivity was compared.", "properties": {"density": {"bar": "met", "least_change_taken_as_resolved": "12%"}, "Young's modulus": {"bar": "missed, with an error in a change of 21% (23% among films), against a bar of 11% and 64% for predicting no change", "least_change_taken_as_resolved": "26%"}, "refractive index": {"bar": "missed, with an error in a change of 4.1% among films, against a bar of 3.5% and 19% for predicting no change", "least_change_taken_as_resolved": "7%"}, "dielectric constant κ": {"bar": "missed, with an error in a change of 37% (45% among films), against a bar of 15% and 90% for predicting no change", "least_change_taken_as_resolved": "57%"}, "Tauc gap": {"bar": "missed, with an error in a change of 23%, against a bar of 9% and 39% for predicting no change", "least_change_taken_as_resolved": "26%"}, "mean bond length": {"bar": "missed, with an error in a change of 2.7% among films, against a bar of 2% and 22% for predicting no change", "least_change_taken_as_resolved": "4%"}, "mean coordination number": {"bar": "missed, with an error in a change of 13% (15% among films), against a bar of 10% and 69% for predicting no change", "least_change_taken_as_resolved": "17%"}}}, "known_limit": "In the comparison with measurements, five of nine films with much La or Zr had a calculated κ of 1.6 to 1.8 times the measured one, though two of LaLuO₃ had a third too little. So a rise in κ that comes from adding either may not be real.", "atoms_in_the_cell": {"Al": 11, "Hf": 12, "La": 11, "O": 63, "Si": 3}, "density_g_per_cm3": 6.125, "youngs_modulus_gpa": 102.562, "mean_coordination": 5.784, "mean_bond_length_angstrom": 2.183, "formation_energy_ev_per_atom": -3.546, "bulk_modulus_gpa": 94.482, "shear_modulus_gpa": 38.876, "failures": [], "structure_from_the_learned_potential": {"cubic_cell_side_angstrom": 11.129, "positions_angstrom": {"Al": [[3.76, 4.24, 7.317], [3.786, 1.426, 4.305], [1.592, 2.176, 6.055], [3.297, 5.328, 10.398], [8.822, 4.643, 4.977], [7.138, 7.171, 10.606], [1.351, 9.48, 2.989], [10.949, 10.27, 10.562], [8.177, 8.649, 3.76], [11.074, 0.929, 7.536], [9.05, 8.015, 6.684]], "Hf": [[5.656, 6.579, 4.975], [4.198, 0.93, 8.134], [9.041, 3.065, 2.158], [0.692, 9.339, 7.89], [0.9, 1.118, 2.676], [9.686, 5.094, 10.805], [1.328, 4.304, 1.373], [9.451, 10.384, 1.778], [1.185, 7.213, 0.07], [3.07, 4.733, 4.463], [6.659, 0.876, 2.317], [9.454, 3.405, 7.524]], "La": [[7.704, 10.756, 8.751], [1.099, 2.124, 10.072], [9.212, 0.675, 5.241], [5.742, 10.151, 5.528], [5.674, 4.329, 1.987], [3.839, 0.354, 0.778], [10.825, 6.758, 3.369], [6.207, 2.937, 5.704], [6.428, 3.371, 9.823], [4.396, 8.018, 8.649], [0.805, 5.659, 7.673]], "O": [[4.858, 10.162, 7.761], [1.43, 4.653, 3.343], [4.454, 5.831, 3.501], [2.414, 10.78, 2.555], [6.05, 7.544, 0.837], [0.077, 6.094, 9.835], [8.109, 9.501, 6.861], [5.97, 6.924, 7.0], [5.572, 2.01, 1.094], [8.012, 10.483, 3.49], [1.979, 2.287, 1.466], [4.814, 4.592, 11.002], [7.127, 4.409, 7.518], [2.003, 1.566, 4.425], [4.224, 1.097, 5.983], [7.876, 4.118, 0.83], [0.143, 3.527, 8.384], [9.225, 7.809, 4.93], [1.843, 1.227, 7.538], [4.6, 4.93, 5.945], [2.842, 7.114, 10.067], [1.625, 8.632, 4.476], [2.094, 6.347, 5.521], [9.468, 4.709, 3.348], [8.432, 6.762, 7.732], [9.281, 9.977, 10.925], [9.165, 8.44, 2.338], [8.696, 6.712, 11.002], [5.025, 0.442, 3.51], [8.533, 3.016, 5.648], [6.417, 6.124, 9.376], [3.136, 0.941, 9.842], [2.362, 3.746, 6.267], [2.531, 5.854, 0.978], [11.062, 5.869, 1.225], [7.16, 5.267, 4.77], [10.327, 1.924, 3.286], [7.247, 2.622, 3.219], [10.979, 2.125, 6.178], [0.964, 8.299, 1.784], [2.064, 4.029, 10.535], [2.319, 8.451, 7.122], [4.699, 2.931, 7.93], [6.569, 8.194, 4.211], [0.757, 8.902, 9.977], [4.273, 9.38, 10.875], [10.978, 10.448, 3.233], [10.019, 5.022, 6.259], [6.213, 10.319, 1.157], [3.308, 5.356, 8.51], [10.706, 7.899, 7.357], [10.986, 10.562, 6.579], [0.1, 0.001, 9.072], [5.99, 1.086, 9.192], [7.034, 0.788, 6.1], [8.813, 3.957, 9.389], [8.499, 1.074, 1.439], [4.144, 8.1, 5.369], [4.209, 3.105, 3.864], [10.606, 3.406, 0.738], [6.659, 8.828, 9.976], [9.305, 1.37, 7.9], [0.174, 0.19, 0.807]], "Si": [[5.757, 9.045, 0.272], [7.041, 6.011, 7.852], [2.564, 7.903, 5.558]]}}, "structure_relaxed_by_dft": {"cubic_cell_side_angstrom": 11.11, "positions_angstrom": {"Al": [[3.765, 4.245, 7.309], [3.776, 1.416, 4.283], [1.598, 2.174, 6.047], [3.293, 5.331, 10.387], [8.806, 4.635, 4.963], [7.126, 7.159, 10.595], [1.353, 9.472, 2.989], [10.926, 10.256, 10.535], [8.168, 8.621, 3.751], [11.048, 0.938, 7.525], [9.045, 7.979, 6.662]], "Hf": [[5.643, 6.564, 4.968], [4.172, 0.93, 8.108], [9.036, 3.052, 2.157], [0.681, 9.334, 7.877], [0.907, 1.121, 2.675], [9.651, 5.093, 10.798], [1.332, 4.297, 1.36], [9.442, 10.354, 1.77], [1.17, 7.209, 0.073], [3.06, 4.716, 4.457], [6.664, 0.876, 2.318], [9.413, 3.406, 7.513]], "La": [[7.676, 10.735, 8.693], [1.076, 2.121, 10.076], [9.206, 0.672, 5.231], [5.73, 10.126, 5.501], [5.682, 4.343, 2.003], [3.852, 0.371, 0.762], [10.832, 6.72, 3.382], [6.191, 2.919, 5.68], [6.401, 3.348, 9.82], [4.388, 7.995, 8.631], [0.808, 5.644, 7.676]], "O": [[4.838, 10.146, 7.735], [1.424, 4.63, 3.333], [4.432, 5.822, 3.494], [2.422, 10.776, 2.565], [6.041, 7.532, 0.849], [0.066, 6.085, 9.819], [8.103, 9.47, 6.81], [5.962, 6.899, 6.99], [5.588, 2.014, 1.08], [7.993, 10.456, 3.483], [1.979, 2.282, 1.444], [4.807, 4.587, 10.993], [7.13, 4.392, 7.492], [2.0, 1.58, 4.413], [4.204, 1.107, 5.964], [7.876, 4.141, 0.848], [0.122, 3.501, 8.383], [9.214, 7.756, 4.909], [1.849, 1.208, 7.518], [4.594, 4.927, 5.929], [2.831, 7.113, 10.057], [1.623, 8.629, 4.479], [2.075, 6.332, 5.496], [9.469, 4.696, 3.345], [8.422, 6.748, 7.731], [9.257, 9.973, 10.895], [9.156, 8.422, 2.331], [8.695, 6.733, 10.983], [5.025, 0.441, 3.502], [8.52, 3.01, 5.626], [6.409, 6.099, 9.371], [3.118, 0.945, 9.826], [2.364, 3.744, 6.272], [2.534, 5.846, 0.981], [11.047, 5.854, 1.224], [7.141, 5.252, 4.727], [10.316, 1.922, 3.29], [7.241, 2.618, 3.23], [10.967, 2.126, 6.164], [0.957, 8.292, 1.785], [2.056, 4.037, 10.496], [2.302, 8.423, 7.123], [4.689, 2.928, 7.921], [6.564, 8.179, 4.216], [0.745, 8.886, 9.953], [4.254, 9.366, 10.868], [10.964, 10.439, 3.233], [10.001, 5.015, 6.249], [6.216, 10.312, 1.147], [3.32, 5.376, 8.492], [10.695, 7.876, 7.338], [10.95, 10.548, 6.568], [0.084, 0.007, 9.05], [5.975, 1.078, 9.174], [7.019, 0.78, 6.102], [8.781, 3.953, 9.384], [8.502, 1.079, 1.444], [4.141, 8.071, 5.383], [4.202, 3.096, 3.841], [10.581, 3.397, 0.735], [6.634, 8.807, 9.955], [9.275, 1.373, 7.882], [0.184, 0.178, 0.804]], "Si": [[5.742, 9.031, 0.277], [7.032, 5.991, 7.847], [2.555, 7.889, 5.56]]}}, "run_times": ["melt and quench on the learned potential PET-MAD-S 1.6, 6 runs (100 to 103 atoms): 5,113 to 9,048 s each on 4 vCPUs (AMD EPYC).", "r²SCAN+rVV10 relaxation in VASP, 6 runs (100 to 103 atoms): 342 to 4,093 s each on 16 vCPUs (AMD EPYC, Intel Xeon).", "r²SCAN response to a field in VASP, 4 runs (100 to 103 atoms): 1,158 to 3,073 s each on 16 vCPUs (AMD EPYC, Intel Xeon).", "r²SCAN+rVV10 force constants in VASP, 4 runs (100 to 103 atoms): 616 to 2,766 s each on 16 vCPUs (AMD EPYC, Intel Xeon).", "r²SCAN+rVV10 elastic constants in VASP, 6 runs (100 to 103 atoms): 1,207 to 3,903 s each on 16 vCPUs (AMD EPYC, Intel Xeon).", "HSE06 levels in VASP, 4 runs (100 to 103 atoms): 375 to 533 s each on 16 vCPUs (AMD EPYC).", "r²SCAN optical spectrum in VASP, 4 runs (100 to 103 atoms): 1,059 to 1,242 s each on 16 vCPUs (AMD EPYC)."]}